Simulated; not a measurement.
{"formula": "ZnMnSiO5", "space_group": "P-1", "property": "band gap", "method": {"name": "HSE06, without phonons or spin–orbit coupling", "program": "dft", "known_error": "In our tests on 44 magnetic insulators of 3d metals, HSE06 missed the measured gap, mostly an edge of absorption, by 0.7 eV on average, and was usually too wide."}, "notes": ["Whether the gap is direct is judged in the zone of the magnetic cell, which is twice as large as the crystal's primitive cell and folds its bands.", "Excitations within a partly filled d shell can absorb light far below this gap.", "The remaining notes are on the crystal's structure and ground state.", "r²SCAN+U can choose the wrong magnetic order, or give one to a crystal that really has none."], "caution": "The crystal's structure or ground state is in some doubt; see the notes after the results.", "values": {"band_gap_eV": 3.17, "gap_type": "indirect", "least_direct_gap_eV": 3.35, "sizes_of_the_largest_moments_within_atomic_spheres_μB": {"Mn": 2.59}}, "structure": {"cell": {"a": 5.119, "b": 5.305, "c": 6.939, "alpha": 106.25, "beta": 106.08, "gamma": 102.44}, "sites": [["Zn", "2i", 0.2966, 0.6704, 0.2685], ["Mn", "1a", 0, 0, 0], ["Mn", "1b", 0, 0, 0.5], ["Si", "2i", 0.3161, 0.6623, 0.7622], ["O", "2i", 0.1167, 0.9537, 0.2636], ["O", "2i", 0.0669, 0.6583, 0.8691], ["O", "2i", 0.2504, 0.7984, 0.5773], ["O", "2i", 0.3153, 0.3434, 0.6496], ["O", "2i", 0.3719, 0.2036, 0.0523]], "relaxed_in": "r²SCAN+U (U = 1.7 eV on Mn)", "starting_structure": "a calculated one from the Alexandria database"}, "ground_state": {"method": "r²SCAN+U", "program": "dft", "energy_above_hull_meV_per_atom": 76, "band_gap_eV": 2.03, "magnetic_order": "antiferromagnetic"}, "notes_on_the_results": {"notes": ["The remaining notes are on the crystal's structure and ground state.", "The crystal's relaxation moved far from the starting structure."]}, "run_times": {"this_property": ["HSE06 single point with band energies (32 atoms, 24 k-points, bands at 5 k-points, spin-polarised): 53 s on 16 vCPUs (AMD EPYC)."]}}